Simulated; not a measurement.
{"formula": "TiMnFeGe", "space_group": "F-43m", "property": "surface energy and work function", "of": {"face": "(1 0 0)", "terminations": ["TiGe, with MnFe at 1.51 Å beneath it as cut", "MnFe, with TiGe at 1.51 Å beneath it as cut"]}, "method": {"name": "r²SCAN on a slab", "program": "dft", "known_error": "In our r²SCAN tests on four faces of Fe and Ni, work functions were 0.25 to 1.0 eV too low, and Fe's mean surface energy matched measurement; other magnets' are untested."}, "notes": ["The slab was started in the crystal's magnetic order, and no other was tried at the face.", "The surface stress is rough: in our test on one face of a metal, it went from 0.8 to 1.9 N/m with the mesh and the thickness.", "The moments are sizes, for each element's outermost atoms, however deep those lie. Each is within a sphere whose radius is about 0.4 of its atom's shortest bond, so a change in that bond at the face changes the value by that alone.", "The cut breaks 11.0 Fe–Ge (2.61 Å), 11.0 Mn–Fe (3.01 Å), 11.0 Mn–Ge (2.61 Å), 11.0 Ti–Fe (2.61 Å), 11.0 Ti–Ge (3.01 Å) and 11.0 Ti–Mn (2.61 Å) bonds per nm², for the two new faces together.", "The slab's two sides differ, so its energy and stress are their means, and any pair of numbers is in the order of the terminations.", "The slab is bare and stoichiometric. A learned potential (PET-OMat) chose its cut and starting positions, from which r²SCAN relaxed it, with its middle held. A reconstruction may have been missed, and no other thickness was tried.", "The remaining notes are on the crystal's structure and ground state.", "r²SCAN puts the magnetic metals Cr, Fe and Co too low in energy beside many of their compounds, so one that has been made can seem unstable, most of all where that element is among its competing phases.", "r²SCAN can give a metal moments that are too large, or that the real one lacks, and can choose the wrong order."], "values": {"mean_surface_energy_J_per_m2": 1.65, "work_function_eV": [3.52, 3.72], "mean_tensile_surface_stress_averaged_over_directions_N_per_m": 2.8, "outer_atoms_move_out_from_slab_middle_A": [{"Ti": -0.03, "Ge": -0.09}, {"Mn": 0.18, "Fe": -0.08}], "moment_within_spheres_of_topmost_atoms_μB": [{"Ti": 1.21, "Mn": 3.18, "Fe": 2.62}, {"Ti": 1.03, "Mn": 4.13, "Fe": 2.88}], "their_moment_within_spheres_in_the_crystal_μB": [{"Ti": 0.95, "Mn": 3.39, "Fe": 2.57}, {"Ti": 0.95, "Mn": 3.39, "Fe": 2.57}]}, "structure": {"cell": {"a": 6.023}, "sites": [["Ti", "4a", 0, 0, 0], ["Mn", "4c", 0.25, 0.25, 0.25], ["Fe", "4d", 0.75, 0.75, 0.75], ["Ge", "4b", 0.5, 0.5, 0.5]], "relaxed_in": "r²SCAN", "starting_structure": "a calculated one from the Open Quantum Materials Database", "slab": {"atoms": 16, "thickness_A": 12.0, "surface_cell": {"a": 4.26, "b": 4.26, "gamma": 90.0}}}, "ground_state": {"method": "r²SCAN", "program": "dft", "energy_above_hull_meV_per_atom": 184, "magnetic_order": "ferrimagnetic"}, "run_times": {"this_property": ["The learned potential PET-OMat, first guess at the structure, which DFT may not use (4 atoms): 6 s on 4 vCPUs (AMD EPYC).", "The learned potential PET-OMat, screening and relaxations of candidate slabs, 3 runs (at most 96 atoms): from 30 s (1 face) to 83 s (8 faces) on 16 vCPUs, summing to 2.4 min.", "r²SCAN relaxation in a fixed cell, 3 runs (spin-polarised, cell with vacuum): from 21 s (12 atoms, 81 k-points, 5 steps) to 99 s (20 atoms, 54 k-points, 6 steps) on 16 vCPUs (Intel Xeon), summing to 3.0 min.", "r²SCAN single point, 3 runs (spin-polarised, cell with vacuum): from 23 s (12 atoms, 169 k-points) to 62 s (20 atoms, 117 k-points) on 16 vCPUs (Intel Xeon), summing to 2.4 min.", "r²SCAN single point, 3 runs (4 atoms, spin-polarised): from 93 s (3,718 k-points) to 5.3 min (3,627 k-points) on 4 vCPUs (Intel Xeon), summing to 9.2 min.", "Together these used 2.7 vCPU-hours.", "These runs were for 3 cuts of its faces together."]}}